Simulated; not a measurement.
{"formula": "NbPd6Au", "space_group": "P4/mmm", "property": "optical response and colour of a metal", "method": {"name": "r²SCAN", "program": "dft", "known_error": "In our tests on 21 metals, its reflectance near 633 nm missed the measured one by 4 percentage points in the median, but by 19 to 28 in copper, TiN and AuAl₂, and in an earlier test by 38 in VN."}, "notes": ["The spectrum is that of independent particles, without local fields or spin–orbit coupling. The free electrons' damping isn't calculated, but taken as 0.1 eV. The transitions between bands are smeared by 0.1 eV, and their lifetimes, which would smooth peaks and dips, are left out.", "A reflectance is a flat surface's at normal incidence, and the colour is that of its mirror reflection in daylight. They and ε are means over polarisations. The film is free-standing and has that mean ε, and the sunlight is AM1.5G. The sphere is far smaller than the wavelength, and a value for a range is a mean over photon energy. The dip is the lowest clear local minimum from 390 to 750 nm, and its place is only rough.", "The lowest plasmon is taken as the first energy at which ε₁ rises through zero with an ε₂ under 2, or under 5 if that zero is sharp. The strongest peak of energy loss can lie far higher. Over 8 eV ε₁ often grazes zero, so the plasmon can be many eV wide, and another zero could have counted. Its energy hasn't been tested against measurement."], "values": {"unscreened_plasma_energy_of_free_electrons_eV": 4.41, "least_unscreened_plasma_energy_over_polarisations_eV": 3.25, "polarisation_of_plasmon_and_onset": "across c", "lowest_plasmon_eV": 21.59, "interband_onset_eV": null, "reflectance_percent": {"450 nm": 62, "550 nm": 66, "633 nm": 68, "650 nm": 68}, "permittivity_at_633_nm": {"ε1": -6.7, "ε2": 43}, "dip_in_reflectance": {"wavelength_nm": 440, "reflectance_percent": 61}, "interband_ε2": {"0.5 eV": 25, "0.75 eV": 24, "1 eV": 26, "1.25 eV": 33, "1.5 eV": 45, "2 eV": 40, "3 eV": 20, "5 eV": 6.4}, "plasmonic_quality_−ε1/ε2_at_633_nm": 0.16, "colour_CIELAB": {"L*": 85, "a*": -1, "b*": 3, "C*": 3}, "sunlight_absorbed_by_an_opaque_piece_percent": 37, "daylight_through_a_10_nm_film_percent": 11, "width_of_hyperbolic_range_eV": 0.0, "absorption_of_a_small_sphere_in_water_um2_per_um3": {"400 to 700 nm": 9.7, "700 to 1350 nm": 2.7}, "mean_interband_ε2_from_800_to_2500_nm": 30}, "structure": {"cell": {"a": 3.944, "c": 7.938}, "sites": [["Nb", "1a", 0, 0, 0], ["Pd", "1c", 0.5, 0.5, 0], ["Pd", "1d", 0.5, 0.5, 0.5], ["Pd", "4i", 0, 0.5, 0.2391], ["Au", "1b", 0, 0, 0.5]], "relaxed_in": "r²SCAN", "starting_structure": "a calculated one from the Alexandria database"}, "ground_state": {"method": "r²SCAN", "program": "dft", "energy_above_hull_meV_per_atom": 0, "magnetic_order": "none"}, "notes_on_the_results": {"notes": ["The free electrons' plasma energy is 4.41 eV (4.9 across c and 3.2 along c). The plasmon is given for light polarised across c, where the crystal conducts best. That polarisation's ε₁ first rises through zero at 0.81 eV, but with an ε₂ of 21 that is too damped to count as a plasmon. The lowest zero that is sharp, or has little loss, is the plasmon at 21.59 eV.", "Up to 8 eV, the mean ε₂ of the transitions between bands has a local peak of 50 at 1.7 eV. For light polarised across c, the ε₂ of the transitions between bands is already over 1 at 0.3 eV, the lowest energy that is looked at, so no onset is given. A clear window, in which it stays under 1 just above the plasmon, is looked for only where the plasmon lies under 5 eV.", "At 633 nm, depending on the polarisation, it reflects 67% across c and 69% along c, a contrast of 2 points.", "The absorption of a small sphere of it in water has no strong, clear peak between 0.5 and 5 eV, but rises to 83 μm² per μm³ by 5 eV. The sphere's plasmon needs ε₁ near −3.5 and a small ε₂.", "From 0.43 eV to 0.80 eV, ε₁ is negative for one polarisation and positive for another, and that is the widest of several such stretches. But to count as hyperbolic it has to be larger in size than ε₂ in both, and no such range is 0.05 eV wide. Within that stretch it comes nearest at 0.66 eV, where ε is −24 + 24i across c and 24 + 43i along c."]}, "run_times": {"this_property": ["r²SCAN single point with independent-particle optics (8 atoms, 486 k-points, 144 bands, k·p interpolation between the k-points): 1.7 min on 4 vCPUs (AMD EPYC)."]}}